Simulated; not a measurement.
{"formula": "Mg2TeS", "space_group": "P3m1", "property": "point defect", "of": {"defect": "Te on S's site"}, "method": {"name": "r²SCAN+rVV10 supercell at one k-point, searched from several starting structures in PBEsol, corrected for its size, and set against HSE06's band edges", "program": "VASP 6.6.1, with our DFT code for the band edges and the permittivity, and pydefect 0.10.1 for the correction"}, "notes": ["Charges from +2 to −2 were calculated, in a supercell of 48 atoms whose images lie 11.0 Å apart. There, at one mean-value k-point, away from Γ, VASP relaxed 15 defect structures with PBEsol, and then, with r²SCAN+rVV10, the best at each charge that the defect held. A relaxation stops, often at its first step in the second functional, once it is predicted to gain under 4 meV more in the first or 8 meV in the second, and that gain is counted. One that runs out of steps may have up to 50 meV left. The size correction (after Kumagai and Oba) uses a static permittivity of 7.0 to 7.7 by axis.", "An electron that might trap itself beside it wasn't sought. Only the nearest neighbours are listed, so longer bonds may be left out.", "The remaining notes are on the crystal's structure and ground state.", "The gap in r²SCAN+rVV10 is typically 20 to 30% too narrow, by our tests.", "With spin–orbit coupling a gap in r²SCAN+rVV10 is usually too narrow, so it needn't be nearer the real one than the gap without."], "caution": "Some of these results are doubtful; see the notes after them.", "values": {"host_band_gap_eV": 2.4, "stable_charges": [0], "transition_levels": [], "formation_energy_with_fermi_level_at_valence_band_top_eV": {"0": -0.35}, "formation_energy_with_fermi_level_in_mid_gap_eV": -0.35, "growth_for_these_energies": {"favours_the_defect": "most", "chemical_potentials_from_elements_at_0_K_eV": {"Te": -0.09, "S": -1.43}, "in_equilibrium_with": ["the phases into which the crystal would decompose, in its place", "solid MgS from the Materials Project", "solid MgTe from the Materials Project"]}}, "structure": {"cell": {"a": 4.275, "c": 6.96}, "sites": [["Mg", "1a", 0, 0, 0], ["Mg", "1b", "1/3", "2/3", 0.4371], ["Te", "1a", 0, 0, 0.5984], ["S", "1b", "1/3", "2/3", 0.0867]], "relaxed_in": "r²SCAN+rVV10", "starting_structure": "a calculated one from the Open Quantum Materials Database"}, "ground_state": {"method": "r²SCAN+rVV10", "program": "our DFT code", "energy_above_hull_meV_per_atom": 91, "magnetic_order": "none"}, "notes_on_the_results": {"notes": ["Its formation energy is below zero at every Fermi level, so either the crystal takes up this defect in bulk, or a competing phase that would limit it isn't listed.", "Aligned by the mean electrostatic potential, HSE06's valence-band top lies 0.30 eV below r²SCAN+rVV10's, and its conduction-band bottom 0.03 eV above r²SCAN+rVV10's, whose gap is 2.07 eV with the supercell's settings. These values leave out spin–orbit coupling, which narrows the ground state's gap by 0.27 eV. Unless it is said below, a deep level stays put while those edges move, so its depth changes by that edge's shift.", "The defect is neutral at every Fermi level, with no level in the gap.", "At a charge of 0, it has 4 Mg at 2.73 to 2.81 Å, where S had 4 Mg at 2.44 to 2.54 Å.", "These energies put the crystal 91 meV per atom above its competing phases of other formulas, so it is taken as level with them, which narrows the chemical potentials' range or fixes them.", "No growth is in equilibrium with so unstable a crystal. Its own atoms' chemical potentials are on average 0.09 eV higher than those that are used, and one element's may be many times that, which would shift the formation energies, but not the levels.", "The remaining notes are on the crystal's structure and ground state.", "Another structure of this formula, one from Alexandria in space group I-42d, lies 35 meV per atom below the crystal."], "on_the_method": {"known_error": "This sort of defect wasn't checked systematically, but donors' levels deeper than 0.1 eV were 0.4 eV from measured ones on average, and anion vacancies' 0.6 eV; formation energies were 0.5 eV off for Schottky and Frenkel pairs, nearly all in halides, and a like calculation of neutral oxygen vacancies was 0.8 eV off."}}, "run_times": {"this_property": ["Our DFT code, r²SCAN single point, 2 runs (4 atoms): 9 s (108 k-points) and 10 s (450 k-points) on 4 vCPUs (AMD EPYC).", "Our DFT code, r²SCAN single point with band energies, 2 runs (4 atoms, 108 k-points): 6 s (bands at 3 k-points) and 11 s (bands at 69 k-points) on 4 vCPUs (AMD EPYC).", "Our DFT code, HSE06 single point (4 atoms, 108 k-points): 23 s on 16 vCPUs (Intel Xeon).", "Our DFT code, r²SCAN single point with band energies (4 atoms, 240 k-points, bands at 4 k-points): 4 s on 4 vCPUs (Intel Xeon).", "Our DFT code, r²SCAN DFPT Γ-point phonons, permittivity and Born charges with their ground state (4 atoms, 196 k-points, further k-points of its own for the field's response): 49 s on 4 vCPUs (Intel Xeon).", "pydefect, finite-size charge corrections, 18 runs: 2 to 4 s each on 4 vCPUs (AMD EPYC), summing to 49 s.", "Its runs, timed or not, include those on the perfect crystal, and any on an element, but not those behind its hull of competing phases."]}}